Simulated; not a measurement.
{"formula": "Sr14Sn3As12", "space_group": "R3", "property": "surface energy and band edges", "of": {"face": "(0 1 -1 2)", "terminations": ["As, with As at 0.22 Å and Sn at 0.71 Å beneath it as cut", "Sr, with As at 0.36 Å and As at 0.49 Å beneath it as cut"]}, "method": {"name": "r²SCAN+rVV10 on a slab", "program": "dft"}, "notes": ["The cut breaks 17.0 Sr–As (3.09 to 3.57 Å) and 0.8 Sr–Sn (3.23 Å) bonds per nm², for the two new faces together.", "The slab's two sides differ, so its energy and stress are their means, and any pair of numbers is in the order of the terminations.", "The slab is bare and stoichiometric. A learned potential (PET-OMat) chose its cut.", "The values leave out spin–orbit coupling.", "The remaining notes are on the crystal's structure and ground state.", "The gap in r²SCAN+rVV10 is typically 20 to 30% too narrow, by our tests."], "caution": "Some of these results are doubtful; see the notes after them.", "values": {"mean_surface_energy_J_per_m2": null, "ionisation_energy_eV": null, "electron_affinity_eV": null}, "structure": {"cell": {"a": 13.058, "c": 17.267}, "sites": [["Sr", "3a", 0, 0, 0], ["Sr", "3a", 0, 0, 0.2139], ["Sr", "9b", 0.0423, 0.4435, 0.8244], ["Sr", "9b", 0.046, 0.5951, 0.5825], ["Sr", "9b", 0.0476, 0.5972, 0.0881], ["Sr", "9b", 0.0721, 0.4771, 0.3423], ["Sn", "3a", 0, 0, 0.4011], ["Sn", "3a", 0, 0, 0.5653], ["Sn", "3a", 0, 0, 0.792], ["As", "9b", 0.1605, 0.7094, 0.768], ["As", "9b", 0.1671, 0.4629, 0.0086], ["As", "9b", 0.1694, 0.7205, 0.2627], ["As", "9b", 0.1705, 0.4564, 0.5278]], "relaxed_in": "r²SCAN+rVV10", "starting_structure": "a calculated one from the Materials Project", "slab": {"atoms": 87, "thickness_A": 20.6, "surface_cell": {"a": 9.49, "b": 13.06, "gamma": 90.0}}}, "ground_state": {"method": "r²SCAN+rVV10", "program": "dft", "energy_above_hull_meV_per_atom": 0, "magnetic_order": "none"}, "notes_on_the_results": {"notes": ["As cut, the slab has an electric field inside, from a polar cut or from charge that passes between its sides, and it wasn't relaxed. Another termination of this face needn't have one. Such a field tilts a slab's levels, and makes its energy depend on its thickness. So its figures are unreliable, and none is given as a value."], "on_the_method": {"known_error": "None applies, since it gives no value."}}, "run_times": {"this_property": ["The learned potential PET-OMat, first guess at the structure, which DFT may not use (29 atoms): 10 s on 4 vCPUs (AMD EPYC).", "The learned potential PET-OMat, screening and relaxations of candidate slabs, 4 runs (at most 128 atoms): from 2.3 min (1 face) to 4.8 min (13 faces) on 16 vCPUs, summing to 14 min.", "r²SCAN+rVV10 single point, 28 runs: from 12 s (29 atoms, 3×3×3 k-mesh) to 8.3 min (87 atoms, 30 k-points, cell with vacuum) on 16 vCPUs (AMD EPYC), summing to 85 min.", "r²SCAN+rVV10 single point, 2 runs: 78 s (29 atoms, 36 k-points) and 2.8 min (58 atoms, 9 k-points, cell with vacuum) on 4 vCPUs (AMD EPYC).", "r²SCAN+rVV10 single point (174 atoms, 15 k-points, cell with vacuum): 10 min on 32 vCPUs (AMD EPYC).", "r²SCAN+rVV10 relaxation in a fixed cell, 5 runs (cell with vacuum): from 77 s (58 atoms, 4 k-points, 6 steps) to 7.0 min (87 atoms, 12 k-points, 7 steps) on 16 vCPUs, summing to 17 min.", "r²SCAN+rVV10 single point with band energies, 2 runs: 14 s (29 atoms, 3×3×3 k-mesh, bands at 1 k-point) and 4.0 min (87 atoms, 9 k-points, bands at 14 k-points, cell with vacuum) on 16 vCPUs (AMD EPYC).", "HSE06 single point with band energies (29 atoms, 3×3×3 k-mesh, bands at 3 k-points): 2.0 min on 32 vCPUs (AMD EPYC).", "HSE06 single point, 2 runs (58 atoms, cell with vacuum): 3.7 min (4 k-points) and 10 min (6 k-points) on 16 vCPUs (AMD EPYC).", "Together these used 42 vCPU-hours.", "These runs were for 8 cuts of its faces together."]}}